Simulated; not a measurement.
{"formula": "Ba3In2O6", "space_group": "I4/mmm", "property": "point defect", "of": {"defect": "In on Ba's site", "site": ["Ba", "2a", 0, 0, 0]}, "method": {"name": "DD-RSH-CAM supercell at one k-point, with the atoms held where r²SCAN left them after a search in PBEsol, and corrected for its size", "program": "VASP 6.6.1, with our DFT code for the band gap and the permittivities, and pydefect 0.10.1 for the correction", "known_error": "This sort of defect wasn't checked systematically, but donors' levels deeper than 0.1 eV were 0.4 eV from measured ones on average, and anion vacancies' 0.2 eV."}, "notes": ["Charges from +1 to −1 were calculated, in a supercell of 99 atoms whose images lie 12.6 Å apart. There, at one mean-value k-point, away from Γ, VASP relaxed nine defect structures with PBEsol, and then, with r²SCAN, the best at each charge that the defect held. A relaxation stops, often at its first step in the second functional, once it is predicted to gain under 4 meV more in the first or 8 meV in the second, and that gain is counted. One that runs out of steps may have up to 50 meV left. The size correction (after Kumagai and Oba) uses a static permittivity of 17 to 25 by axis. Of two sites it is on the one that is lowest at a charge of +1, by 0.05 eV in PBEsol. Its other charges were started only there, and on another site its levels may differ.", "The remaining notes are on the crystal's structure and ground state.", "The gap of an oxide of Zn, Cd, In or tetravalent Sn in r²SCAN is often half the real one."], "caution": "Some of these results are doubtful; see the notes after them.", "structure": {"cell": {"a": 4.203, "c": 21.653}, "sites": [["Ba", "2a", 0, 0, 0], ["Ba", "4e", 0, 0, 0.1831], ["In", "4e", 0, 0, 0.3977], ["O", "4e", 0, 0, 0.3016], ["O", "8g", 0, 0.5, 0.084]], "relaxed_in": "r²SCAN", "starting_structure": "a measured one from the Crystallography Open Database"}, "values": {"host_band_gap_eV": 3.1, "stable_charges": [1, 0], "transition_levels": [{"charges": "+1/0", "above_valence_band_eV": 3.09, "below_conduction_band_eV": 0.01, "kind": "shallow donor"}]}, "ground_state": {"method": "r²SCAN", "program": "our DFT code", "energy_above_hull_meV_per_atom": 0, "magnetic_order": "none"}, "notes_on_the_results": {"notes": ["VASP then ran DD-RSH-CAM on two of the defect's structures and on the perfect cell, with the atoms held. Those are the states that were stable in r²SCAN or might become so, and the hybrid hasn't tested any other charge. The valence-band top is the perfect cell's highest level, moved by r²SCAN's step from its k-point to the true top, and the gap of 3.1 eV is DD-RSH-CAM's by our DFT code. DD-RSH-CAM's share of exact exchange falls from 100% at short range to 24% at long range, which is the inverse of the crystal's electronic permittivity, and is half way between at 0.4 Å.", "As the Fermi level rises through the gap, the defect's charge goes from +1 to 0. (+1/0) is shallow: no deeper state of its electron was found, and a hydrogen-like model with a calculated band mass of 0.37 free-electron masses binds it by roughly 0.01 eV. No negative state was found to be stable in the gap.", "Counting from the valence-band top, the study from r²SCAN's energies, in HSE06's gap of 2.1 eV, has (+1/0) shallow, about 0.01 eV from the conduction-band bottom by a hydrogen-like model.", "At a charge of +1, it has 8 O at 2.41 to 2.48 Å, where Ba had 8 O at 2.78 Å.", "In DD-RSH-CAM some of the charge is in a band at a charge of 0, so that state is left out.", "At a charge of −1 the extra electrons spread widely from each of the search's usual starting structures that settled in PBEsol, whose conduction band lies too low. So four distorted starting structures were relaxed again at a k-point where that band lies 0.74 eV higher. None gave a settled structure with those electrons localised in the gap. A DX centre isn't ruled out.", "These further numbers aren't settled. A state at a charge of 0 isn't counted, since some of the charge is in a band. If it is counted, then by DD-RSH-CAM's own states, at +1 and 0, (+1/0) lies 0.40 eV below the conduction-band bottom. The energy of so spread an electron depends on the cell. At its one k-point, the perfect crystal's lowest empty level lies 0.42 eV above the conduction-band bottom, and the electron gains up to 0.35 eV by exchange with itself.", "Places off the site weren't searched at a charge of +1, and so small an ion may lie lower at one. Only the nearest neighbours are listed, so longer bonds may be left out.", "A shallow level's depth isn't the hybrid's own, since the model takes its mass and permittivity from the study in r²SCAN. In our tests on nine oxides of Zn, Cd or main-group metals, DD-RSH-CAM's gap was always wider than the measured one, by 0.7 eV on average. So this gap may be too wide, and levels may lie nearer one edge or both than is given."]}, "run_times": {"this_property": ["Our DFT code, r²SCAN DFPT permittivity and Born charges with their ground state (11 atoms, 100 k-points, further k-points of its own for the field's response): 10 s on 16 vCPUs (AMD EPYC).", "Our DFT code, RPA@r²SCAN dielectric matrix at one q-point with its ground state (11 atoms, 9 k-points, 798 empty bands, 150 eV screening cutoff): 16 s on 16 vCPUs (AMD EPYC).", "Our DFT code, DD-RSH-CAM single point (11 atoms, 147 k-points): 66 s on 16 vCPUs (AMD EPYC).", "Our DFT code, DD-RSH-CAM's screened stand-in single point with band energies (11 atoms, 147 k-points, bands at 2 k-points): 2.4 min on 16 vCPUs (AMD EPYC).", "Our DFT code, r²SCAN single point (11 atoms, 64 k-points): 6 s on 4 vCPUs (AMD EPYC).", "Our DFT code, HSE06 single point with band energies (11 atoms, 147 k-points, bands at 2 k-points): 84 s on 16 vCPUs (AMD EPYC).", "Our DFT code, r²SCAN single point with band energies (11 atoms, 147 k-points, bands at 4 k-points): 22 s on 4 vCPUs (Intel Xeon).", "Our DFT code, r²SCAN DFPT Γ-point phonons, permittivity and Born charges with their ground state (11 atoms, 100 k-points, further k-points of its own for the field's response): 35 s on 16 vCPUs (AMD EPYC).", "pydefect, finite-size charge corrections, 9 runs: 2 to 3 s each on 4 vCPUs, summing to 21 s.", "Its runs, timed or not, include those on the perfect crystal, and the semilocal search for the defect's structures."]}}